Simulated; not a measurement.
{"material": "amorphous In₆₀Ga₃₅Sn₅ oxide", "family": "amorphous oxide semiconductors", "design": {"base": "In", "second": "Ga", "second_percent": 35, "third": "Sn", "third_percent": 5, "fourth": null, "fourth_percent": 0}, "nominal_atomic_percent": {"Ga": 13.86, "In": 23.76, "O": 60.4, "Sn": 1.98}, "method": "One cell of this glass, which learned potentials quenched from the melt and DFT then relaxed. One cell's values scatter about the glass's. Springs kept the hot anions from pairing. So fast a quench leaves more disorder than a real glass has, and the composition may really crystallise or unmix. VASP then calculated the cells in r²SCAN+rVV10 at one k-point, without spin. A cell counts as relaxed if no force is over 0.15 eV/Å. A learned potential proposes how the ions follow a strain or a field, and directions in which it slides are pinned. That can leave one cell's modulus a fifth too high. The moduli are Voigt's averages, an upper bound. Neighbours are counted within 1.32 times the cation's usual distance to its three nearest anions, and their means are over the cations. The mean bond length averages each kind of bond's median. The formation energy is from the elements' crystals and molecules, whose runs had their own cutoff and k-meshes, with no correction. The electrons' responses are plain r²SCAN's. The spectrum is of independent electrons on a finer mesh, with the empty bands raised by HSE06's shift. Tauc's line is fitted where α is 30,000 to 200,000 per cm, and no gap is given where it ends well below the cells' lowest transitions. The index is at 633 nm, from ε∞ in a finite field, with that spectrum's dispersion.", "check_against_measurements": {"summary": "Against measurements on dense films and bulk glasses of oxides and oxynitrides, this method's mean error, and its root-mean-square error in a change, were: density 1% low and 5% (45 cases); Young's modulus 18% low and 21% (29 cases); index 1% high and 3% (34 cases); dielectric constant κ 3% low and 37% (76 cases); Tauc gap 13% low and 23% (31 cases, and 1 with no value). Over amorphous materials of all sorts, they were 1% high and 2% for 50 bond lengths, and 1% high and 13% for 53 coordination numbers. No formation energy or thermal conductivity was compared.", "properties": {"density": {"bar": "met", "least_change_taken_as_resolved": "12%"}, "Young's modulus": {"bar": "missed, with an error in a change of 21% (23% among films), against a bar of 11% and 64% for predicting no change", "least_change_taken_as_resolved": "26%"}, "refractive index": {"bar": "missed, with an error in a change of 4.1% among films, against a bar of 3.5% and 19% for predicting no change", "least_change_taken_as_resolved": "7%"}, "dielectric constant κ": {"bar": "missed, with an error in a change of 37% (45% among films), against a bar of 15% and 90% for predicting no change", "least_change_taken_as_resolved": "57%"}, "mean bond length": {"bar": "missed, with an error in a change of 2.7% among films, against a bar of 2% and 22% for predicting no change", "least_change_taken_as_resolved": "4%"}, "mean coordination number": {"bar": "missed, with an error in a change of 13% (15% among films), against a bar of 10% and 69% for predicting no change", "least_change_taken_as_resolved": "17%"}}}, "atoms_in_the_cell": {"Ga": 14, "In": 24, "O": 61, "Sn": 2}, "density_g_per_cm3": 6.477, "youngs_modulus_gpa": 135.782, "mean_coordination": 5.575, "mean_bond_length_angstrom": 2.086, "formation_energy_ev_per_atom": -1.87, "bulk_modulus_gpa": 129.349, "shear_modulus_gpa": 51.237, "failures": [], "structure_from_the_learned_potential": {"cubic_cell_side_angstrom": 10.841, "positions_angstrom": {"Ga": [[1.866, 7.413, 8.004], [2.098, 0.86, 8.358], [3.545, 3.738, 5.672], [2.665, 5.918, 0.128], [8.984, 0.058, 5.343], [0.455, 4.348, 4.15], [4.134, 5.207, 7.984], [7.372, 10.551, 8.228], [7.101, 1.762, 0.248], [1.545, 6.994, 2.806], [4.675, 0.157, 10.699], [8.653, 3.545, 9.658], [6.85, 10.611, 2.598], [3.251, 4.545, 2.858]], "In": [[4.084, 7.288, 5.351], [10.273, 9.157, 2.821], [3.341, 2.956, 10.627], [1.589, 1.187, 2.267], [8.848, 2.687, 3.382], [5.165, 2.338, 2.633], [9.014, 6.112, 1.76], [4.522, 0.379, 5.701], [7.578, 8.817, 0.008], [4.977, 6.987, 1.918], [10.116, 6.302, 9.446], [10.298, 9.279, 8.231], [0.485, 3.768, 1.007], [1.552, 9.97, 5.328], [5.574, 2.181, 8.053], [10.319, 6.7, 5.914], [0.814, 3.911, 7.821], [1.902, 9.238, 0.087], [7.316, 7.138, 7.29], [7.398, 8.217, 3.929], [5.994, 5.308, 10.348], [4.795, 8.035, 9.019], [10.523, 0.718, 10.35], [6.468, 5.245, 4.641]], "O": [[9.242, 1.872, 5.334], [0.386, 10.363, 1.265], [10.56, 4.142, 5.88], [5.188, 1.927, 0.573], [3.815, 9.343, 5.046], [7.577, 3.003, 7.981], [4.711, 2.415, 6.083], [5.399, 8.79, 2.842], [3.141, 2.836, 1.95], [1.238, 1.944, 0.327], [2.3, 3.824, 4.357], [9.348, 7.915, 4.502], [3.574, 6.476, 3.466], [2.544, 0.505, 3.94], [8.866, 10.373, 7.093], [0.893, 6.177, 4.42], [9.288, 7.447, 7.8], [0.802, 8.553, 6.731], [4.962, 4.13, 3.554], [2.597, 0.334, 6.706], [5.195, 0.473, 3.487], [1.726, 5.238, 1.951], [9.572, 4.683, 3.175], [2.801, 4.026, 7.35], [1.827, 8.794, 3.369], [6.228, 7.369, 5.459], [6.044, 0.322, 7.058], [0.811, 7.827, 9.567], [7.397, 1.653, 2.204], [1.068, 10.382, 9.25], [4.614, 5.28, 6.053], [5.811, 7.384, 0.049], [6.996, 6.362, 2.801], [3.803, 9.573, 9.849], [8.169, 5.585, 6.106], [2.711, 7.538, 1.073], [8.493, 6.949, 10.704], [3.652, 1.345, 9.305], [0.158, 2.678, 2.875], [10.725, 7.353, 1.887], [6.549, 0.895, 9.485], [9.809, 4.786, 0.146], [1.811, 4.426, 10.225], [8.212, 9.204, 2.075], [3.51, 7.795, 7.255], [4.291, 5.177, 0.894], [8.973, 2.007, 10.66], [6.306, 10.416, 0.762], [7.527, 10.321, 4.357], [0.733, 6.018, 7.627], [6.76, 8.799, 8.614], [4.792, 3.876, 9.179], [7.216, 3.772, 10.821], [7.381, 3.434, 4.751], [8.975, 10.064, 9.725], [9.628, 4.417, 8.391], [3.274, 6.418, 9.248], [0.621, 1.97, 8.437], [10.547, 10.491, 4.417], [5.821, 6.174, 8.385], [3.248, 10.654, 1.267]], "Sn": [[8.643, 3.583, 6.389], [3.669, 9.848, 3.072]]}}, "structure_relaxed_by_dft": {"cubic_cell_side_angstrom": 10.823, "positions_angstrom": {"Ga": [[1.869, 7.409, 7.999], [2.089, 0.861, 8.346], [3.527, 3.732, 5.672], [2.652, 5.912, 0.128], [8.975, 0.067, 5.328], [0.448, 4.335, 4.143], [4.135, 5.196, 7.98], [7.357, 10.538, 8.202], [7.09, 1.736, 0.252], [1.546, 6.981, 2.797], [4.657, 0.163, 10.673], [8.628, 3.529, 9.643], [6.827, 10.577, 2.594], [3.251, 4.539, 2.851]], "In": [[4.077, 7.279, 5.341], [10.261, 9.137, 2.807], [3.363, 2.975, 10.621], [1.593, 1.193, 2.271], [8.832, 2.69, 3.378], [5.177, 2.334, 2.636], [8.984, 6.101, 1.755], [4.514, 0.384, 5.673], [7.562, 8.797, 10.818], [4.968, 6.978, 1.912], [10.093, 6.293, 9.444], [10.28, 9.261, 8.22], [0.479, 3.752, 0.991], [1.552, 9.956, 5.317], [5.546, 2.18, 8.034], [10.309, 6.677, 5.912], [0.811, 3.909, 7.842], [1.899, 9.223, 0.1], [7.307, 7.131, 7.276], [7.394, 8.195, 3.924], [6.013, 5.32, 10.333], [4.787, 8.035, 8.997], [10.508, 0.709, 10.34], [6.461, 5.232, 4.632]], "O": [[9.255, 1.882, 5.336], [0.38, 10.352, 1.271], [10.539, 4.159, 5.88], [5.182, 1.93, 0.577], [3.807, 9.322, 5.033], [7.556, 2.989, 7.971], [4.712, 2.415, 6.058], [5.401, 8.776, 2.837], [3.14, 2.824, 1.954], [1.243, 1.934, 0.322], [2.29, 3.813, 4.345], [9.343, 7.884, 4.485], [3.565, 6.463, 3.456], [2.552, 0.511, 3.94], [8.862, 10.351, 7.078], [0.901, 6.171, 4.411], [9.276, 7.433, 7.79], [0.805, 8.54, 6.717], [4.972, 4.135, 3.538], [2.599, 0.332, 6.696], [5.184, 0.468, 3.479], [1.719, 5.228, 1.925], [9.541, 4.686, 3.179], [2.795, 4.001, 7.357], [1.816, 8.789, 3.354], [6.215, 7.361, 5.447], [6.039, 0.321, 7.024], [0.81, 7.805, 9.576], [7.391, 1.64, 2.209], [1.069, 10.355, 9.238], [4.602, 5.278, 6.046], [5.785, 7.391, 0.05], [6.977, 6.345, 2.789], [3.778, 9.56, 9.825], [8.14, 5.57, 6.097], [2.717, 7.533, 1.084], [8.438, 6.909, 10.667], [3.645, 1.356, 9.288], [0.156, 2.678, 2.873], [10.704, 7.334, 1.861], [6.531, 0.896, 9.459], [9.783, 4.774, 0.15], [1.795, 4.416, 10.182], [8.202, 9.174, 2.063], [3.513, 7.803, 7.24], [4.283, 5.16, 0.884], [8.963, 1.996, 10.651], [6.29, 10.396, 0.754], [7.514, 10.295, 4.355], [0.742, 6.005, 7.619], [6.749, 8.786, 8.599], [4.804, 3.873, 9.179], [7.203, 3.767, 0.006], [7.357, 3.409, 4.744], [8.96, 10.051, 9.716], [9.599, 4.42, 8.377], [3.272, 6.417, 9.233], [0.587, 1.959, 8.422], [10.536, 10.478, 4.397], [5.824, 6.166, 8.374], [3.24, 10.64, 1.265]], "Sn": [[8.624, 3.578, 6.382], [3.666, 9.83, 3.061]]}}, "run_times": ["melt and quench on the learned potential PET-MAD-S 1.6 (with VASP's single points, to correct its pressure), 6 runs (101 atoms): 2,955 to 4,530 s each on 16 vCPUs (AMD EPYC, Intel Xeon).", "r²SCAN+rVV10 relaxation in VASP, 6 runs (101 atoms): 2,002 to 15,444 s each on 16 vCPUs (AMD EPYC, Intel Xeon).", "r²SCAN response to a field in VASP, 4 runs (101 atoms): 1,500 to 3,335 s each on 16 vCPUs (AMD EPYC, Intel Xeon).", "r²SCAN+rVV10 force constants in VASP, 4 runs (101 atoms): 1,411 to 2,026 s each on 16 vCPUs (AMD EPYC, Intel Xeon).", "r²SCAN+rVV10 elastic constants in VASP, 6 runs (101 atoms): 2,204 to 3,518 s each on 16 vCPUs (AMD EPYC, Intel Xeon).", "HSE06 levels in VASP, 4 runs (101 atoms): 286 to 439 s each on 16 vCPUs (AMD EPYC, Intel Xeon).", "r²SCAN optical spectrum in VASP, 4 runs (101 atoms): 1,478 to 2,261 s each on 16 vCPUs (AMD EPYC)."]}